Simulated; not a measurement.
{"formula": "La3Rh4Ga4", "space_group": "I-43m", "property": "optical response and colour of a metal", "method": {"name": "r²SCAN", "program": "dft", "known_error": "In our tests on 21 metals, its reflectance near 633 nm missed the measured one by 4 percentage points in the median, but by 19 to 28 in copper, TiN and AuAl₂, and in an earlier test by 38 in VN."}, "notes": ["The spectrum is that of independent particles, without local fields or spin–orbit coupling. The free electrons' damping isn't calculated, but taken as 0.1 eV. The transitions between bands are smeared by 0.1 eV, and their lifetimes, which would smooth peaks and dips, are left out.", "A reflectance is a flat surface's at normal incidence, and the colour is that of its mirror reflection in daylight. They and ε are means over polarisations. The film is free-standing and has that mean ε, and the sunlight is AM1.5G. The sphere is far smaller than the wavelength, and a value for a range is a mean over photon energy. The dip is the lowest clear local minimum from 390 to 750 nm, and its place is only rough.", "r²SCAN misplaces the f levels of La, so the transitions from or to them are unreliable.", "The lowest plasmon is taken as the first energy at which ε₁ rises through zero with an ε₂ under 2, or under 5 if that zero is sharp. The strongest peak of energy loss can lie far higher. Over 8 eV ε₁ often grazes zero, so the plasmon can be many eV wide, and another zero could have counted. Its energy hasn't been tested against measurement."], "structure": {"cell": {"a": 7.694}, "sites": [["La", "6b", 0, 0.5, 0.5], ["Rh", "8c", 0.129, 0.129, 0.129], ["Ga", "8c", 0.3088, 0.3088, 0.3088]], "relaxed_in": "r²SCAN", "starting_structure": "a calculated one from the Alexandria database"}, "values": {"unscreened_plasma_energy_of_free_electrons_eV": 3.11, "lowest_plasmon_eV": 12.66, "interband_onset_eV": null, "reflectance_percent": {"450 nm": 50, "550 nm": 49, "633 nm": 45, "650 nm": 46}, "permittivity_at_633_nm": {"ε1": 2.8, "ε2": 15}, "dip_in_reflectance": {"wavelength_nm": 410, "reflectance_percent": 43}, "interband_ε2": {"0.5 eV": 73, "0.75 eV": 34, "1 eV": 27, "1.25 eV": 19, "1.5 eV": 21, "2 eV": 15, "3 eV": 11, "5 eV": 8.2}, "colour_CIELAB": {"L*": 75, "a*": -3, "b*": -1, "C*": 3}, "sunlight_absorbed_by_an_opaque_piece_percent": 46, "daylight_through_a_10_nm_film_percent": 26, "absorption_of_a_small_sphere_in_water_um2_per_um3": {"400 to 700 nm": 16, "700 to 1350 nm": 6.5}, "mean_interband_ε2_from_800_to_2500_nm": 31}, "ground_state": {"method": "r²SCAN", "program": "dft", "energy_above_hull_meV_per_atom": 46, "magnetic_order": "none"}, "notes_on_the_results": {"notes": ["The mean ε₁ first rises through zero at 1.21 eV, but with an ε₂ of 19 that is too damped to count as a plasmon. The lowest zero that is sharp, or has little loss, is the plasmon at 12.66 eV.", "The mean ε₂ of the transitions between bands is already over 1 at 0.3 eV, the lowest energy that is looked at, so no onset is given. A clear window, in which it stays under 1 just above the plasmon, is looked for only where the plasmon lies under 5 eV.", "The absorption of a small sphere of it in water has no strong, clear peak between 0.5 and 5 eV, but rises to 63 μm² per μm³ by 5 eV. The sphere's plasmon needs ε₁ near −3.5 and a small ε₂."]}, "run_times": {"this_property": ["r²SCAN single point with independent-particle optics (11 atoms, 7×7×7 k-mesh, 200 bands, k·p interpolation between the k-points): 92 s on 4 vCPUs (AMD EPYC)."]}}